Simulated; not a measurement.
{"formula": "Cs3HgSn4", "space_group": "Pmmn", "property": "Mössbauer parameters", "of": {"nucleus": "119Sn"}, "method": {"name": "r²SCAN", "program": "dft", "known_error": "In our tests its isomer shifts missed 27 measured ones by 0.12 mm/s on average, and its splittings were typically a quarter off, and too large for tin(II)."}, "notes": ["The parameters are for atoms at rest. Velocities are for the γ ray of 23.87 keV. The splitting has the sign of eQVzz, for the excited level's tabulated quadrupole moment Q of −132 mb (Stone, IAEA, INDC(NDS)-0833, 2021). A site's number counts its element's sites in the structure's order.", "The isomer shift is against CaSnO₃ or SnO₂, from the density at the nucleus by a straight line that is fitted to the measured shifts of 27 sites. How well it ranks similar crystals hasn't been tested.", "Spin–orbit coupling is left out, which can move the gradients at and beside Hg and Sn. In our tests it moved some heavy elements' by next to nothing, and Bi's in Bi₂Se₃ by over half."], "structure": {"origin_choice": 2, "cell": {"a": 7.599, "b": 14.128, "c": 6.621}, "sites": [["Cs", "2a", 0.25, 0.25, 0.0683], ["Cs", "4e", 0.25, 0.0141, 0.667], ["Hg", "2b", 0.25, 0.75, 0.8131], ["Sn", "4e", 0.25, 0.6301, 0.1656], ["Sn", "4f", 0.5438, 0.25, 0.5584]], "relaxed_in": "r²SCAN", "starting_structure": "a guess, made by putting other elements into another crystal's structure, and relaxing or resizing it with learned potentials"}, "values": {"sites": {"Sn1": {"isomer_shift_mm_per_s": 2.36, "quadrupole_splitting_mm_per_s": -0.68, "Vzz_1e21_V_per_m2": 8.05, "asymmetry": 0.31, "Vzz_axis": "along b"}, "Sn2": {"isomer_shift_mm_per_s": 2.37, "quadrupole_splitting_mm_per_s": -0.74, "Vzz_1e21_V_per_m2": 8.93, "asymmetry": 0.14, "Vzz_axis": "at 39° to its shortest bond (to Hg)"}}, "mean_isomer_shift_mm_per_s": 2.37}, "ground_state": {"method": "r²SCAN", "program": "dft", "energy_above_hull_meV_per_atom": 22, "magnetic_order": "none"}, "notes_on_the_results": {"notes": ["By Löwdin's projections, Sn1's valence shell holds 1.59 s and 2.75 p electrons, of which the p orbital along the axis of Vzz holds 0.86 electrons, and the two across it 0.95 each on average; Sn2's valence shell holds 1.57 s and 2.73 p electrons, of which the p orbital along the axis of Vzz holds 0.85 electrons, and the two across it 0.94 each on average. These counts move charge from anions to cations, so they compare only between sites with like neighbours, and to about 0.03 electron. In our tests an imbalance of under 0.2 electron followed the gradient poorly. In a few test crystals an s electron was worth about +3.6 mm/s of shift, and a p electron −0.4."]}, "run_times": {"this_property": ["r²SCAN single point with electric field gradients, 2 runs (16 atoms): 24 s (252 k-points) and 26 s (144 k-points) on 16 vCPUs.", "r²SCAN single point (16 atoms, 144 k-points): 51 s on 16 vCPUs (Intel Xeon).", "Together these used 27 vCPU-minutes."]}}